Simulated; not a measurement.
{"formula": "MgZnTe2", "space_group": "I-42d", "property": "lattice thermal conductivity", "of": {"temperature_K": 600}, "method": {"name": "the phonons' Boltzmann equation with three-phonon, four-phonon and isotope scattering, and wave-like tunnelling between branches, on forces from r²SCAN+rVV10", "program": "The DFT code, phono3py 4.13 and FourPhonon 1.3, with our own scripts for the force constants", "known_error": "In our tests near 300 K, some in PBEsol, crystals that were too anharmonic for this method or had imaginary modes came out at 0.3 to 4 times the measured value."}, "notes": ["Mg and Zn are ordered here on sites with like surroundings, over which a real sample may mix them at random. The conductivity is the ordered model's. Scattering by disorder is left out, so the disordered alloy's may be several times lower, above all where it mixes unlike masses.", "Wavevectors q are in the reciprocal axes of the conventional cell.", "The values leave out spin–orbit coupling.", "The remaining notes are on the crystal's structure and ground state.", "The gap in r²SCAN+rVV10 is typically 20 to 30% too narrow, by our tests.", "With spin–orbit coupling a gap in r²SCAN+rVV10 is usually too narrow, so it needn't be nearer the real one than the gap without."], "caution": "Some of these results are doubtful; see the notes after them.", "values": {"conductivity_W_per_m_K": null}, "structure": {"cell": {"a": 6.289, "c": 12.42}, "sites": [["Mg", "4a", 0, 0, 0], ["Zn", "4b", 0, 0, 0.5], ["Te", "8d", 0.2686, 0.25, 0.125]], "relaxed_in": "r²SCAN+rVV10", "starting_structure": "a calculated one from the Alexandria database"}, "ground_state": {"method": "r²SCAN+rVV10", "program": "dft", "energy_above_hull_meV_per_atom": 16, "magnetic_order": "none"}, "notes_on_the_results": {"notes": ["The conductivity isn't settled, since in displacements as large as thermal motion's at 600 K the cubic forces are 31.6% of the harmonic ones, and we trust force constants of the lattice at rest only up to 30%. Its phonons' widths are on average 3.0% of their frequencies. The fitted force constants give no imaginary phonon.", "The solution itself came to 4.88 W/(m K), as a mean over directions. That and the figures below may be far off, and count as no values. In our tests, crystals that were too anharmonic mostly came out at 0.4 to 0.9 times their measured conductivities, but CuI at 4 times. The force constants were fitted to the forces in 140 randomly displaced supercells, with Born charges found by perturbation theory with r²SCAN.", "By direction, the solution came to 4.78 W/(m K) in the plane of a and b, and 5.09 along c.", "The heat capacity is 1.33 MJ/(m³ K). In displacements as large as classical thermal motion's, the cubic forces are 32% of the harmonic ones. The strongest bonds set that figure, which says little of a loosely held atom. Over all the modes, most of which carry little heat, the phonons' widths are on average 3.0% of their frequencies, and would be 1.0% without four-phonon scattering. Four-phonon collisions make 33% of the scattering of those that carry the heat.", "Half of the heat is carried by phonons below 28 cm⁻¹, and nine tenths below 67, in a spectrum that reaches 282 and whose widest gap runs from 186 to 239. Half is carried by free paths of over 160 nm, in modes that hold 0.64% of the heat capacity. Half is carried by phonons that are faster than 2.0 km/s, and half by those that live longer than 68 ps. These medians follow whichever modes still carry the heat, so more scattering can raise them.", "By frequency, in steps of 10 cm⁻¹ from zero, the shares of the heat are 3, 25, 29, 19, 7, 3, 5, 2 and 3%, with 3% above 90. By branch, counted from the lowest at each wavevector, the first 6 carry 29, 31, 23, 1, 1 and 2%, and the other 18 together 12%.", "These are the 8 modes with the largest shares of the heat on this mesh of 1,210 wavevectors, each with its number of equivalent wavevectors, its frequency, speed and lifetime, and their joint share: branch 3 at q = (1/11, 0, 1/5), ×8, 28 cm⁻¹, 3.7 km/s, 94 ps, 5.0%; branch 3 at q = (1/11, 0, 0), ×4, 17 cm⁻¹, 3.6 km/s, 140 ps, 3.7%; branch 2 at q = (1/11, 0, 0), ×4, 11 cm⁻¹, 2.2 km/s, 350 ps, 3.4%; branch 1 at q = (1/11, 0, 0), ×4, 10 cm⁻¹, 2.0 km/s, 380 ps, 3.1%; branch 2 at q = (1/11, 0, 1/5), ×8, 17 cm⁻¹, 2.2 km/s, 160 ps, 3.1%; branch 3 at q = (1/11, 1/11, 0), ×4, 26 cm⁻¹, 3.7 km/s, 120 ps, 3.1%; branch 3 at q = (1/11, 1/11, 1/5), ×8, 35 cm⁻¹, 3.8 km/s, 51 ps, 2.5%; branch 3 at q = (0, 0, 1/5), ×2, 19 cm⁻¹, 3.5 km/s, 140 ps, 2.0%. The modes nearest Γ also stand for the longer waves that the mesh misses, so their shares, and those of the lowest frequencies, depend on the mesh. The four-phonon rates are sampled at random, so the lifetime and share of a mode that is scattered mostly that way can be far off.", "It would be 55% higher without four-phonon scattering, 1% higher with one isotope of each element, and 1% higher by relaxation times. Tunnelling between modes gives 3% of it, or 0.14 W/(m K), which is left out of the shares of the heat above. Our own correction for the longest sound waves, which phono3py's mesh samples poorly, gives 14% of the conductivity. In grains of 100 nm, whose walls scatter every phonon, it is 2.33 W/(m K), or 48% as much. Of the heat in those grains, tunnelling aside, half is carried below 38 cm⁻¹ and nine tenths below 85, and the lowest three branches carry 66%. Tunnelling isn't calculated again for the mean values without four-phonon scattering, with one isotope of each element and in grains, but is held at 0.14 W/(m K).", "By the fitted force constants, the lowest optical mode at Γ is 55 cm⁻¹, moving the atoms mostly perpendicular to c, with 68% of its kinetic energy on Te and 23% on Zn; and the lowest mode of the waves that double the cell, at q = (1/2, 1/2, 0), is 39 cm⁻¹, with 70% of its kinetic energy on Te and 23% on Zn. Under 40 cm⁻¹ the fit can be off by tens of cm⁻¹, and can hide a weak instability.", "A separate calculation of its harmonic spectrum, by frozen waves, found no imaginary mode at its own wavevectors."]}, "run_times": {"this_property": ["Drawing of randomly displaced supercells: 2 s on 4 vCPUs (AMD EPYC).", "r²SCAN+rVV10 single point, 128 runs: from 7 s (32 atoms, 2×2×2 k-mesh) to 30 s (40 atoms, 16 k-points) on 16 vCPUs (AMD EPYC), summing to 28 min.", "r²SCAN+rVV10 single point, 16 runs (24 atoms, 9 k-points): 18 to 24 s each on 4 vCPUs (AMD EPYC), summing to 5.7 min.", "r²SCAN DFPT permittivity and Born charges with their ground state (8 atoms, 75 k-points, further k-points of its own for the field's response): 21 s on 16 vCPUs (AMD EPYC).", "phono3py and FourPhonon, phonon Boltzmann transport with three-phonon scattering and randomly sampled four-phonon processes, after a fit of force constants to given forces (8 atoms, 1,210 three-phonon q-points): 2.0 min on 16 vCPUs (AMD EPYC).", "Together these used 8.4 vCPU-hours."]}}